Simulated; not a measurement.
{"formula": "C14H18Cl2HgN2", "space_group": "P-4b2", "property": "orbital make-up of the electronic states", "method": {"name": "r²SCAN+rVV10, with Löwdin's projections of the states", "program": "our DFT code", "known_error": "In our tests on 61 crystals, our DFT code and VASP agreed within 0.05 eV on a centre and 1 point on a share nine times in ten, but another choice of orbitals often changes a share by 10 to 60% of itself, and typically moves a centre by 0.1 eV, or by 0.3 for an early metal's d and 0.7 for a metal's p."}, "notes": ["Our DFT code projects the states on free atoms' orbitals, made orthogonal by Löwdin's method, and our own script averages over energy, so counts and shares are approximate.", "A shell's centre is the mean energy of the middle 80% of its filled states, over all its element's atoms, and its marks are the means around their 10% and 90% points. Its count includes its share of the bonds, so a formally empty shell has one too.", "What a shell has below the lowest energy that is counted, as in the 2s bands of N, O and F, is left out, so its count can be short.", "Energies are from the valence-band top, and states are counted down to −12 eV, or −17 for Hg 5d. A shell may have gaps between its marks, so its centre is a mean and needn't be a level. Weight in a distant band can pull a mark far out, and the centre too.", "The shares of the highest filled and the lowest empty state are means over any states that are degenerate with them. Those within 0.3 eV can differ, since a flatter band nearby can outweigh that state.", "The rest of the states lies in shells that aren't named, such as most elements' outer s, or in no orbital, as between the atoms. Most metals' empty p shells aren't projected on, so their neighbours' counts and shares take in part of that weight.", "These states are calculated without spin–orbit coupling, which would split Hg 5d.", "The remaining notes are on the crystal's structure and ground state.", "The gap in r²SCAN+rVV10 is typically 20 to 30% too narrow, by our tests."], "structure": {"cell": {"a": 14.021, "c": 3.855}, "sites": [["N", "4g", 0.1148, 0.6148, 0], ["H", "4g", 0.3079, 0.8079, 0], ["H", "8i", 0.0221, 0.713, 0.2074], ["H", "8i", 0.1243, 0.9215, 0.0366], ["H", "8i", 0.0986, 0.1974, 0.5991], ["H", "8i", 0.0741, 0.8708, 0.4149], ["Hg", "2c", 0, 0.5, 0], ["C", "4g", 0.2532, 0.7532, 0], ["C", "8i", 0.0944, 0.7024, 0.1144], ["C", "8i", 0.1276, 0.1378, 0.748], ["C", "8i", 0.1621, 0.7747, 0.1207], ["Cl", "4h", 0.3998, 0.8998, 0.5]], "relaxed_in": "r²SCAN+rVV10", "starting_structure": "a measured one from the Crystallography Open Database"}, "values": {"filled_shells": {"N 2p": {"electrons_per_atom": 3.4, "centre_eV": -4.63, "lower_mark_eV": -8.7, "upper_mark_eV": -1.3}, "H 1s": {"electrons_per_atom": 0.7, "centre_eV": -5.33, "lower_mark_eV": -9.0, "upper_mark_eV": -3.1}, "Hg 5d": {"electrons_per_atom": 9.9, "centre_eV": -5.06, "lower_mark_eV": -6.0, "upper_mark_eV": -3.2}, "C 2p": {"electrons_per_atom": 2.9, "centre_eV": -4.98, "lower_mark_eV": -9.0, "upper_mark_eV": -1.5}, "Cl 3p": {"electrons_per_atom": 5.7, "centre_eV": -1.32, "lower_mark_eV": -3.5, "upper_mark_eV": -0.4}}, "shares_within_0.3_eV_of_the_valence_band_top_percent": {"Cl 3p": 45, "N 2p": 22, "Hg 5d": 17, "C 2p": 7, "H 1s": 2, "the rest": 7}, "shares_within_0.3_eV_of_the_conduction_band_bottom_percent": {"C 2p": 64, "N 2p": 25, "H 1s": 2, "Cl 3p": 1, "the rest": 8}, "shares_of_the_highest_filled_state_percent": {"Cl 3p": 41, "N 2p": 23, "Hg 5d": 17, "C 2p": 10, "H 1s": 2, "the rest": 8}, "shares_of_the_lowest_empty_state_percent": {"C 2p": 64, "N 2p": 25, "H 1s": 3, "the rest": 9}}, "ground_state": {"method": "r²SCAN+rVV10", "program": "our DFT code", "energy_above_hull_meV_per_atom": 165, "magnetic_order": "none"}, "run_times": {"this_property": ["Our DFT code, r²SCAN+rVV10 single point with density of states (74 atoms, 63 k-points, 240-point k-mesh for the density of states): 2.7 min on 16 vCPUs (AMD EPYC)."]}}